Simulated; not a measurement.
{"material": "amorphous In₆₈Mg₁₈Al₁₄ oxide", "nominal_atomic_percent": {"Al": 5.81, "In": 28.22, "Mg": 7.47, "O": 58.51}, "how_its_cells_were_made": "The learned potential PET-MAD-S 1.6 cooled 6 melts of about 100 atoms (starting temperature 3000 to 3500 K) at 67 to 200 K/ps, with its pressure corrected to DFT's, to 45% of their starting temperature, and then to 300 K in a few ps. VASP, in r²SCAN+rVV10 without spin, then relaxed each glass's atoms and volume at 0 K. Springs kept the hot anions from pairing. So fast a quench leaves more disorder than a real glass has, and the composition may really crystallise or unmix.", "cell": "Number 6 of 6. One cell's values scatter about the glass's.", "atoms_in_the_cell": {"Al": 6, "In": 28, "Mg": 8, "O": 59}, "structure": {"method": "A learned potential's quench, last relaxed in r²SCAN+rVV10 by our DFT code.", "cubic_cell_side_angstrom": 10.806, "positions_angstrom": {"Al": [[0.8, 9.77, 3.18], [0.22, 3.77, 10.11], [7.38, 3.47, 3.4], [2.92, 9.29, 0.05], [7.85, 9.55, 9.45], [3.37, 4.3, 5.53]], "In": [[5.42, 6.09, 7.85], [10.19, 10.04, 6.61], [2.72, 1.81, 0.24], [8.29, 2.16, 9.18], [3.31, 3.0, 8.24], [10.27, 2.31, 2.01], [0.22, 6.86, 1.25], [2.61, 8.18, 7.96], [9.22, 8.02, 3.95], [4.59, 1.84, 3.17], [6.18, 3.3, 6.46], [6.89, 8.9, 6.51], [0.48, 0.15, 9.7], [8.96, 9.95, 1.34], [5.52, 4.56, 0.6], [6.56, 1.49, 0.83], [0.45, 5.18, 7.08], [3.38, 7.35, 2.14], [1.48, 7.21, 4.78], [10.25, 7.78, 8.91], [1.52, 1.85, 4.38], [9.03, 1.93, 5.74], [5.75, 6.29, 4.25], [3.93, 9.35, 4.64], [8.47, 5.62, 6.06], [2.59, 5.75, 10.14], [5.11, 0.13, 9.03], [7.85, 6.76, 1.08]], "Mg": [[8.25, 5.34, 9.24], [5.49, 7.92, 10.12], [0.81, 2.07, 7.49], [10.25, 4.86, 3.77], [7.12, 0.03, 4.16], [5.96, 9.21, 2.0], [4.29, 1.09, 5.96], [2.49, 4.51, 2.51]], "O": [[7.22, 0.41, 9.73], [5.86, 0.29, 2.57], [2.36, 8.93, 3.22], [6.39, 5.89, 2.18], [8.65, 1.17, 1.25], [1.07, 3.78, 8.52], [5.35, 7.34, 6.23], [0.91, 4.98, 0.38], [1.99, 7.75, 0.3], [4.03, 6.91, 9.09], [9.59, 9.67, 10.18], [5.56, 10.34, 5.54], [3.9, 5.17, 4.06], [6.06, 3.12, 2.24], [4.38, 4.44, 7.05], [7.81, 9.29, 2.97], [0.38, 0.65, 3.02], [7.23, 8.77, 0.31], [7.0, 4.59, 4.77], [2.08, 5.52, 5.91], [9.51, 6.1, 7.83], [0.69, 9.36, 8.12], [7.54, 1.95, 4.31], [9.34, 3.83, 9.78], [9.46, 6.74, 10.54], [2.63, 8.48, 5.97], [0.15, 1.12, 5.87], [0.1, 9.1, 4.74], [8.38, 10.39, 5.65], [1.29, 6.65, 8.56], [10.03, 1.15, 8.35], [7.67, 7.36, 5.16], [3.6, 3.79, 10.11], [3.46, 9.58, 9.2], [8.64, 8.88, 7.92], [4.72, 2.79, 5.05], [4.63, 0.92, 0.08], [4.98, 8.06, 3.38], [10.33, 6.41, 5.09], [4.42, 8.72, 0.8], [6.2, 9.1, 8.62], [10.56, 8.85, 2.09], [0.53, 2.24, 0.18], [6.68, 3.14, 10.33], [7.65, 2.16, 7.23], [0.83, 3.51, 3.33], [1.55, 6.31, 2.86], [2.14, 1.35, 8.87], [3.03, 2.61, 2.14], [8.97, 3.74, 2.75], [2.35, 2.84, 6.16], [6.55, 6.14, 10.13], [3.72, 5.55, 1.17], [7.1, 4.94, 7.58], [9.37, 6.45, 2.53], [3.21, 0.58, 4.42], [9.84, 3.93, 5.83], [1.84, 10.6, 0.47], [4.85, 1.66, 7.68]]}}, "density": {"method": "The volume that VASP's r²SCAN+rVV10 gave after the learned potential's quench.", "known_error": "It was 4% from the measured density (root mean square) in 45 oxide glasses and dense films.", "g_per_cm3": 5.94}, "thermal_conductivity": {"method": "Calculated by the harmonic theory of Allen and Feldman, in r²SCAN+rVV10 without spin, by our plane-wave PAW DFT code. That relaxed the cell's atoms again at its volume, to 0.003 eV/Å, and found its force constants by perturbation theory, at 500 eV and Γ. They were interpolated to 4×4×4 wavevectors, with the long-ranged forces of the Born charges. A mode's diffusivity sums its couplings to the others by the heat flux, and we gave that sum's delta function a Gaussian's standard deviation of 1.1 meV, which is four spacings of the lower half of the modes. The modes have Bose–Einstein statistics, and the structure is frozen at every temperature. Anharmonicity, the long free paths of sound waves, any electrons' heat and a film's interfaces are left out.", "known_error": "It usually reads low, and it failed its check on films. For about 55 bulk oxide glasses at room temperature, it gave a median 0.8 of the measured value, and 0.65 to 1.1 for eight in ten. About a quarter of those were measured as diffusivities, which we multiplied by our own heat capacities. For 19 oxide and nitride films the median was 0.8 too, but that range was 0.5 to 1.6, and it predicted the changes between one laboratory's films no better than assuming none. In–Zn and In–Ga–Zn oxides read 0.45 to 0.75, and no oxide of Hf or Zr could be checked. Other temperatures are nearly unchecked, and the cold values can be much lower still, as Si₃N₄'s was at 100 K.", "at_300_k_w_per_m_k": 0.812, "along_x_y_and_z_at_300_k_w_per_m_k": [0.857, 0.798, 0.78], "by_temperature_w_per_m_k": {"100 K": 0.427, "150 K": 0.578, "200 K": 0.686, "250 K": 0.76, "300 K": 0.812, "400 K": 0.874, "500 K": 0.908, "600 K": 0.928}}, "dielectric_response": {"method": "Perturbation theory in r²SCAN+rVV10 by our DFT code, on a shifted 2×2×2 mesh, with the ions' part from the harmonic modes at Γ. One soft mode can dominate that part in a cell.", "known_error": "These weren't themselves checked against measurements. In 356 oxide cells both constants were a median 2% above those of a method in VASP, whose static constant erred by about 25% against measured oxides. That one was 1.6 to 1.8 times too high for five of nine films with much La or Zr, and only 0.4 to 0.6 of the four highest measured constants, those of Nb₂O₅, SrTa₂O₆, LaLuO₃ and a bismuth borate.", "electronic_dielectric_constant": 4.01, "static_dielectric_constant": 14.7, "mean_born_charges_e": {"Al": 2.77, "In": 3.21, "Mg": 2.05, "O": -2.08}}, "notes_on_the_results": {"remarks": ["1 of the 6 melts showed Bragg peaks at first, and ended amorphous only when cooled again, faster."]}, "run_times": ["r²SCAN+rVV10 relaxation, perturbation theory with a field and Allen–Feldman sums in our DFT code (101 atoms): 544 s on 16 vCPUs (AMD EPYC)."]}